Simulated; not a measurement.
{"formula": "C11H8AgN3O3S", "space_group": "P-1", "property": "band gap", "method": {"name": "HSE06, without phonons or spin–orbit coupling, but for the values that name the coupling", "program": "dft", "known_error": ""}, "notes": ["Coordinates of k are in the reciprocal axes of the conventional cell."], "structure": {"cell": {"a": 7.231, "b": 7.72, "c": 11.355, "alpha": 70.33, "beta": 82.07, "gamma": 71.03}, "sites": [["Ag", "2i", 0.064, 0.3128, 0.4264], ["C", "2i", 0.2158, 0.3586, 0.7769], ["C", "2i", 0.1884, 0.8808, 0.1964], ["C", "2i", 0.2003, 0.8028, 0.1013], ["C", "2i", 0.241, 0.8887, 0.3975], ["C", "2i", 0.261, 0.7693, 0.314], ["C", "2i", 0.2977, 0.0803, 0.6716], ["C", "2i", 0.2884, 0.6047, 0.1276], ["C", "2i", 0.3267, 0.1747, 0.8445], ["C", "2i", 0.3675, 0.0312, 0.7906], ["C", "2i", 0.349, 0.5724, 0.3403], ["C", "2i", 0.3621, 0.4912, 0.2456], ["O", "2i", 0.1049, 0.793, 0.8225], ["O", "2i", 0.2213, 0.2335, 0.1069], ["O", "2i", 0.2959, 0.8196, 0.5061], ["N", "2i", 0.1493, 0.3976, 0.6646], ["N", "2i", 0.1582, 0.0802, 0.3385], ["N", "2i", 0.1913, 0.2576, 0.6116], ["H", "2i", 0.1464, 0.8892, 0.0088], ["H", "2i", 0.1777, 0.4796, 0.813], ["H", "2i", 0.2971, 0.5388, 0.0558], ["H", "2i", 0.3217, 0.9761, 0.6221], ["H", "2i", 0.3738, 0.1506, 0.9365], ["H", "2i", 0.4111, 0.4841, 0.4306], ["H", "2i", 0.4514, 0.8848, 0.8374], ["H", "2i", 0.4327, 0.3381, 0.2638], ["S", "2i", 0.1037, 0.1241, 0.1951]], "relaxed_in": "r²SCAN+rVV10", "starting_structure": "a measured one from the Crystallography Open Database"}, "values": {"band_gap_eV": 3.8, "gap_type": "direct", "valence_top_at": "zone-boundary point k = (0.5, 0.5, 0.5)", "conduction_bottom_at": "zone-boundary point k = (0.5, 0.5, 0.5)", "least_direct_gap_eV": 3.8, "band_gap_with_spin_orbit_eV": 3.78}, "ground_state": {"method": "r²SCAN+rVV10", "program": "dft", "energy_above_hull_meV_per_atom": 323, "band_gap_eV": 2.56, "magnetic_order": "none"}, "notes_on_the_results": {"notes": ["The valence bands are as high at the zone-boundary point k = (0, 0.5, 0), to within 0.01 eV.", "The gap with spin–orbit coupling is HSE06's, less the 0.02 eV that the coupling takes from the gap in r²SCAN on this structure."]}, "run_times": {"this_property": ["HSE06 single point with band energies (54 atoms, 18 k-points, bands at 6 k-points): 49 s on 32 vCPUs (Intel Xeon).", "r²SCAN single point, 2 runs (54 atoms): 6 s (18 k-points) and 13 s (75 k-points) on 16 vCPUs (AMD EPYC).", "r²SCAN single point with band energies, 3 runs (54 atoms, 18 k-points): from 6 s (bands at 15 k-points) to 34 s (bands at 111 k-points) on 16 vCPUs (AMD EPYC), summing to 56 s.", "r²SCAN+SOC single point with band energies (54 atoms, 18 k-points, with a search for the band edges over many further k-points): 20 s on 16 vCPUs (AMD EPYC).", "Together these used 51 vCPU-minutes.", "Of these, the runs added for a study of the band edges with spin–orbit coupling (methods run: r²SCAN, r²SCAN+SOC) used 25 vCPU-minutes.", "A calculation may also rest on runs that weren't added for it."]}}